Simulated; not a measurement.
{"material": "Tl(0001) on LaGaO₃(010) (orthorhombic perovskite structure)", "family": "metal films on oxides and halides", "design": {"metal": "Tl(0001)", "substrate": "LaGaO3(010)"}, "interface": "Tl(0001) on LaGaO₃(010) (orthorhombic perovskite structure)", "metal_structure": "hcp", "model": "A clean film on a clean face, at 0 K. It is strained to a common cell with at least six of its atoms to a layer, and never to a smaller one or a multiple of that, even where the two lattices match, so it usually meets the face at many different sites. The work of adhesion is the work to part them, or twice the metal's surface energy if that is less. The contact angle follows from it by the Young–Dupré equation.", "method": "r²SCAN+rVV10 with PAW at 450 eV, in the DFT code. The learned potential PET-MAD searched for the face's reconstruction and the film's placing, and DFT relaxed the lowest that it found, with the ceramic's lower half held and the film's outer layers rigid. There is no dipole correction. The ceramic's surface energy is that of the lowest reconstruction that PET-MAD found in short searches of the face's smallest cell and of larger ones, by r²SCAN+rVV10, with its own PAW datasets and a smooth cutoff centred on 540 eV. It was relaxed on the slab's top, and the underside's share was taken off, so that the value is for a slab with it on both faces. A longer search might lower it. Each material's crystal, the ceramic's surface energy, the metal's and an insulator's band edges were calculated once beforehand, and aren't among this design's timed runs. The crystals and edges are from the DFT code, and a surface energy whose method isn't given above is from the DFT code.", "check_against_measurements": {"summary": "The work of adhesion was compared with published wetting, mostly read at second hand (Harding 1970, Ogino 1973, Li 1992, Gladkikh 2015, and others). Nearly all is of liquid drops, whose works were divided by 0.78, the median ratio of the liquids' measured tensions to the calculated surface energies. On 46 pairs, changes were 0.73 J/m² off, against 0.84 for predicting none, but changes of substrate alone were no better than predicting none, and Fe, Co and Ni on silica came out about 1 J/m² too low. So the least change is supported only for a change of metal. A single contact angle, fitted to all pairs, does better, at 0.60. Pairs that reacted in the laboratory were left out, though some are allowed here, such as Ti on MgO. The angle was not scored, and the height and the barrier are unchecked. Three pairs that were found later, on Y₂O₃ and BaTiO₃, were missed by 0.4 to 0.6 J/m², and leave those figures nearly as they are. Only 16 of the listed crystals were compared, so the rest are unchecked, as are films of Sb, Bi and compounds.", "properties": {"work of adhesion": {"bar": "missed, with an error in a change of 0.73 J/m² where at most 0.45 was allowed, and 73% of signs right where 80% were needed", "least_change_taken_as_resolved": "0.8 J/m²"}}, "failed": {"a work of adhesion's change between two substrates": "an error in a change of 0.68 J/m², against a bar of 0.45 and 0.60 for predicting no change"}}, "warnings": ["This face is polar, so half of its outermost plane was moved to the slab's other side. A real one may be compensated otherwise."], "caution": "Some of these results are doubtful; see the notes after them.", "work_of_adhesion_J_per_m2": null, "work_to_part_J_per_m2": null, "work_to_part_before_sides_relax_J_per_m2": null, "work_to_part_by_PET_MAD_J_per_m2": null, "given_back_as_sides_relax_J_per_m2": null, "contact_angle_degrees": null, "metal_surface_energy_J_per_m2": 0.47, "ceramic_surface_energy_mean_of_both_faces_J_per_m2": 1.6, "first_layer_above_highest_ceramic_atom_angstrom": 1.93, "first_layer_to_nearest_ceramic_atom": {"Tl–Ga": {"least_angstrom": 2.92, "mean_angstrom": 3.17, "film_atoms": 6, "film_atoms_near_the_least": 4, "near_means_within_angstrom": 0.35}, "Tl–O": {"least_angstrom": 2.36, "mean_angstrom": 2.87, "film_atoms": 6, "film_atoms_near_the_least": 2, "near_means_within_angstrom": 0.35}, "Tl–La": {"least_angstrom": 3.69, "mean_angstrom": 4.21, "film_atoms": 6, "film_atoms_near_the_least": 4, "near_means_within_angstrom": 0.35}}, "in_the_top_angstrom_of_a_cell_of_the_bare_face": "2 O and 1 Ga, for the reconstruction under the film", "area_angstrom2": 60.4, "film_principal_strains": [0.0473, -0.0886], "angle_as_laid_between_film_shortest_in_plane_bond_and_face_shortest_repeat_degrees": 0.0, "k_mesh": [5, 3, 1], "electron_barrier_with_HSE06_edges_eV": null, "ceramic_HSE06_gap_on_its_mesh_eV": 5.53, "barrier_range_over_the_middle_atoms_eV": null, "barrier_definition": "The bulk's HSE06 conduction edge, lined up on the electrostatic potential at the slab's middle atoms, less the slab's r²SCAN+rVV10 Fermi level. The range is the span of those atoms' line-ups. That span is between single sites of a thin, relaxed slab, and isn't the mean's error. In 173 test designs the innermost atoms alone moved the mean by at most about 0.25 eV.", "bulk_HSE06_and_r2SCAN_edges_seconds_on_16_CPUs": 175, "crystals": ["LaGaO₃ is indexed in Pnma, with a = 5.481 Å, b = 7.755 Å, c = 5.508 Å, as DFT relaxed it. It started from the Crystallography Open Database's entry 1526869, which PET-MAD relaxed first."], "structure_relaxed_by_PET_MAD": {"cell_angstrom": [[-5.508, 0.0, 0.0], [0.0, -10.962, 0.0], [0.0, 0.0, 37.729]], "elements": ["Ga", "Ga", "O", "O", "O", "O", "La", "La", "La", "La", "O", "O", "O", "O", "O", "O", "O", "O", "Ga", "Ga", "Ga", "Ga", "O", "O", "O", "O", "La", "La", "La", "La", "O", "O", "O", "O", "O", "O", "O", "O", "Ga", "Ga", "Ga", "Ga", "O", "O", "O", "O", "La", "La", "La", "La", "O", "O", "O", "O", "O", "O", "O", "O", "Ga", "Ga", "Ga", "Ga", "O", "O", "O", "O", "La", "La", "La", "La", "O", "O", "O", "O", "O", "O", "O", "O", "Ga", "Ga", "Tl", "Tl", "Tl", "Tl", "Tl", "Tl", "Tl", "Tl", "Tl", "Tl", "Tl", "Tl", "Tl", "Tl", "Tl", "Tl", "Tl", "Tl", "Tl", "Tl", "Tl", "Tl", "Tl", "Tl"], "positions_angstrom": [[-3.056, -2.47, 5.793], [-3.056, -7.952, 5.793], [-4.305, -3.659, 6.017], [-4.305, -9.14, 6.017], [-2.626, -0.841, 5.5], [-2.626, -6.322, 5.5], [-2.765, -5.282, 7.557], [-2.765, -10.763, 7.557], [-0.005, -2.601, 7.788], [-0.005, -8.082, 7.788], [-0.364, -0.149, 7.71], [-0.364, -5.63, 7.71], [-2.316, -2.779, 7.572], [-2.316, -8.26, 7.572], [-3.9, -1.188, 9.303], [-3.9, -6.669, 9.303], [-4.266, -3.915, 9.35], [-4.266, -9.396, 9.35], [-2.745, -2.719, 9.644], [-2.745, -8.2, 9.644], [-5.502, -5.475, 9.578], [-5.502, -10.956, 9.578], [-1.515, -4.224, 9.857], [-1.515, -9.705, 9.857], [-1.212, -1.539, 9.954], [-1.212, -7.02, 9.954], [-2.72, -0.103, 11.526], [-2.72, -5.584, 11.526], [-0.019, -2.857, 11.596], [-0.019, -8.338, 11.596], [-5.131, -5.432, 11.536], [-5.131, -10.913, 11.536], [-3.13, -2.695, 11.57], [-3.13, -8.176, 11.57], [-1.256, -1.493, 13.217], [-1.256, -6.974, 13.217], [-1.498, -4.234, 13.217], [-1.498, -9.715, 13.217], [0.0, -5.481, 13.499], [0.0, 0.0, 13.499], [-2.754, -2.74, 13.499], [-2.754, -8.222, 13.499], [-4.252, -3.993, 13.781], [-4.253, -9.474, 13.781], [-4.015, -1.251, 13.775], [-4.014, -6.736, 13.767], [-2.785, -5.384, 15.44], [-2.787, -10.841, 15.449], [-5.477, -2.627, 15.452], [-5.484, -8.11, 15.446], [-0.383, -0.04, 15.449], [-0.384, -5.542, 15.437], [-2.375, -2.794, 15.462], [-2.384, -8.28, 15.47], [-3.989, -1.228, 17.054], [-4.008, -6.725, 17.054], [-4.266, -4.005, 17.044], [-4.292, -9.458, 17.091], [-2.788, -2.764, 17.415], [-2.8, -8.23, 17.461], [-5.472, -5.496, 17.379], [-5.474, -0.01, 17.392], [-1.48, -4.272, 17.702], [-1.525, -9.768, 17.738], [-1.199, -1.519, 17.697], [-1.237, -6.983, 17.698], [-2.603, -0.282, 19.409], [-2.604, -5.583, 19.409], [-0.054, -2.889, 19.36], [-0.091, -8.363, 19.329], [-4.981, -5.43, 19.388], [-4.96, -10.947, 19.403], [-3.197, -2.702, 19.291], [-3.227, -8.077, 19.364], [-6.592, -1.511, 21.043], [-6.641, -6.979, 20.964], [-1.286, -4.254, 21.069], [-1.348, -9.759, 20.935], [0.008, -5.566, 21.282], [-0.002, -0.036, 21.287], [-8.894, -0.755, 23.213], [-6.179, 1.026, 24.071], [-8.896, -4.827, 23.167], [-6.33, -2.834, 23.064], [-8.416, -8.29, 21.917], [-6.216, -6.639, 24.064], [-6.091, -1.07, 26.692], [-8.883, 0.835, 26.422], [-6.099, -4.564, 26.711], [-8.862, -2.833, 26.133], [-6.122, -8.291, 26.9], [-8.891, -6.467, 26.414], [-9.412, -0.976, 29.471], [-6.659, 0.851, 29.471], [-9.412, -4.63, 29.471], [-6.659, -2.803, 29.471], [-9.412, -8.284, 29.471], [-6.659, -6.457, 29.471], [-5.741, -0.976, 32.229], [-8.495, 0.851, 32.229], [-5.741, -4.63, 32.229], [-8.495, -2.803, 32.229], [-5.741, -8.284, 32.229], [-8.495, -6.457, 32.229]]}, "structure_relaxed_by_DFT": {"cell_angstrom": [[-5.508, 0.0, 0.0], [0.0, -10.962, 0.0], [0.0, 0.0, 37.729]], "elements": ["Ga", "Ga", "O", "O", "O", "O", "La", "La", "La", "La", "O", "O", "O", "O", "O", "O", "O", "O", "Ga", "Ga", "Ga", "Ga", "O", "O", "O", "O", "La", "La", "La", "La", "O", "O", "O", "O", "O", "O", "O", "O", "Ga", "Ga", "Ga", "Ga", "O", "O", "O", "O", "La", "La", "La", "La", "O", "O", "O", "O", "O", "O", "O", "O", "Ga", "Ga", "Ga", "Ga", "O", "O", "O", "O", "La", "La", "La", "La", "O", "O", "O", "O", "O", "O", "O", "O", "Ga", "Ga", "Tl", "Tl", "Tl", "Tl", "Tl", "Tl", "Tl", "Tl", "Tl", "Tl", "Tl", "Tl", "Tl", "Tl", "Tl", "Tl", "Tl", "Tl", "Tl", "Tl", "Tl", "Tl", "Tl", "Tl"], "positions_angstrom": [[-3.056, -2.47, 5.793], [-3.056, -7.952, 5.793], [-4.305, -3.659, 6.017], [-4.305, -9.14, 6.017], [-2.626, -0.841, 5.5], [-2.626, -6.322, 5.5], [-2.765, -5.282, 7.557], [-2.765, -10.763, 7.557], [-0.005, -2.601, 7.788], [-0.005, -8.082, 7.788], [-0.364, -0.149, 7.71], [-0.364, -5.63, 7.71], [-2.316, -2.779, 7.572], [-2.316, -8.26, 7.572], [-3.9, -1.188, 9.303], [-3.9, -6.669, 9.303], [-4.266, -3.915, 9.35], [-4.266, -9.396, 9.35], [-2.745, -2.719, 9.644], [-2.745, -8.2, 9.644], [-5.502, -5.475, 9.578], [-5.502, -10.956, 9.578], [-1.515, -4.224, 9.857], [-1.515, -9.705, 9.857], [-1.212, -1.539, 9.954], [-1.212, -7.02, 9.954], [-2.72, -0.103, 11.526], [-2.72, -5.584, 11.526], [-0.019, -2.857, 11.596], [-0.019, -8.338, 11.596], [-5.131, -5.432, 11.536], [-5.131, -10.913, 11.536], [-3.13, -2.695, 11.57], [-3.13, -8.176, 11.57], [-1.256, -1.493, 13.217], [-1.256, -6.974, 13.217], [-1.498, -4.234, 13.217], [-1.498, -9.715, 13.217], [0.0, -5.481, 13.499], [0.0, 0.0, 13.499], [-2.754, -2.74, 13.499], [-2.754, -8.222, 13.499], [-4.253, -3.989, 13.773], [-4.255, -9.468, 13.772], [-4.015, -1.248, 13.769], [-4.015, -6.732, 13.764], [-2.781, -5.393, 15.425], [-2.781, -10.852, 15.432], [-5.485, -2.64, 15.436], [-5.494, -8.123, 15.431], [-0.391, -0.031, 15.435], [-0.392, -5.528, 15.428], [-2.37, -2.788, 15.451], [-2.382, -8.27, 15.46], [-4.01, -1.24, 17.036], [-4.032, -6.734, 17.043], [-4.245, -4.016, 17.04], [-4.276, -9.469, 17.07], [-2.786, -2.752, 17.395], [-2.806, -8.226, 17.435], [-5.478, -5.487, 17.356], [-5.477, -0.002, 17.367], [-1.457, -4.236, 17.686], [-1.504, -9.74, 17.715], [-1.226, -1.494, 17.678], [-1.271, -6.951, 17.682], [-2.615, -0.237, 19.359], [-2.626, -5.542, 19.346], [-0.038, -2.852, 19.319], [-0.098, -8.328, 19.294], [-4.998, -5.427, 19.368], [-4.971, -10.957, 19.37], [-3.207, -2.698, 19.276], [-3.245, -8.105, 19.335], [-6.639, -1.484, 21.009], [-6.712, -6.939, 20.918], [-1.312, -4.218, 21.046], [-1.341, -9.728, 20.902], [-0.031, -5.548, 21.238], [-0.014, -0.028, 21.237], [-8.984, -0.847, 23.168], [-6.251, 1.059, 23.973], [-8.936, -4.709, 23.073], [-6.383, -2.798, 22.982], [-8.46, -8.286, 21.852], [-6.251, -6.64, 23.967], [-6.087, -1.065, 26.458], [-8.92, 0.87, 26.122], [-6.078, -4.56, 26.486], [-8.8, -2.82, 26.112], [-6.205, -8.284, 26.708], [-8.921, -6.49, 26.076], [-9.358, -0.98, 29.161], [-6.604, 0.848, 29.161], [-9.358, -4.634, 29.161], [-6.604, -2.806, 29.161], [-9.358, -8.288, 29.161], [-6.604, -6.46, 29.161], [-5.686, -0.98, 31.92], [-8.44, 0.848, 31.92], [-5.686, -4.634, 31.92], [-8.44, -2.806, 31.92], [-5.686, -8.288, 31.92], [-8.44, -6.46, 31.92]]}, "notes_on_the_results": {"warnings": ["The first layer has been pulled out of shape. For 1 of its 6 Tl, the nearest atom of the film's other layers is 4.61 Å away, against 3.31 Å as it was laid. Parting the film just behind that layer wasn't calculated.", "To fit the cell, the film is strained by over 7% in one direction, far more than a thick film would hold.", "The film wasn't laid on the reconstruction whose surface energy is given, but on a costlier one. On the lower one its height, its structure and any barrier could differ a good deal.", "In every placing that PET-MAD tried, some atom left its layer, so this interface is not abrupt."], "why_null": "Values of work_of_adhesion_J_per_m2, work_to_part_J_per_m2, work_to_part_before_sides_relax_J_per_m2, work_to_part_by_PET_MAD_J_per_m2, given_back_as_sides_relax_J_per_m2, contact_angle_degrees, electron_barrier_with_HSE06_edges_eV and barrier_range_over_the_middle_atoms_eV that aren't known to be sound are left out."}, "run_times": ["search of a film's placings with PET-MAD (104 atoms): 100 s on 16 vCPUs (AMD EPYC).", "r²SCAN+rVV10 relaxation of a slab, 5 runs (24 to 104 atoms): 51 to 1,112 s each on 16 vCPUs (AMD EPYC).", "r²SCAN+rVV10 levels of a slab (104 atoms): 117 s on 16 vCPUs (AMD EPYC)."]}